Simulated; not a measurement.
{"formula": "Lu6WO12", "space_group": "R-3", "property": "Seebeck coefficient against doping and temperature", "of": {"carriers": "electrons"}, "method": {"name": "Boltzmann equation at a constant relaxation time, on r²SCAN's bands with spin–orbit coupling", "program": "The DFT code and BoltzTraP2 26.3.1"}, "notes": ["BoltzTraP2 interpolated the bands from 62 k-points that symmetry leaves distinct, and misses further points near the edges by about 2 meV.", "Each mass is that of one parabolic band with as many electrons and the same conductivity or Seebeck coefficient.", "The values without an axis are for grains of all orientations side by side.", "While one sign of carrier conducts, the coefficient depends on how the relaxation time changes with energy, and not on its length. The second set of values has scattering in proportion to the density of states, which in doped crystals missed measurements by more, nearly always falling short, and sometimes had the wrong sign.", "The highest power factor is sought among the dopings of 10¹⁷ to 10²¹ per cm³ that give the coefficient the carriers' own sign, and leave the Fermi level within 0.5 eV of the gap.", "Doping only moves the Fermi level in the static crystal's bands, which is crude at 10²¹ per cm³. Phonon drag and polarons are left out, and whether the crystal can be so doped or so heated isn't calculated.", "The remaining notes are on the crystal's structure and ground state.", "In a wide-gap oxide of Ti, V, Nb, Ta, Mo or W, the gap in r²SCAN is typically 0 to 15% below the measured edge of absorption, by our tests.", "With spin–orbit coupling a gap in r²SCAN is usually too narrow, so it needn't be nearer the real one than the gap without."], "caution": "Some of these results are doubtful; see the notes after them.", "structure": {"cell": {"a": 9.601, "c": 9.118}, "sites": [["Lu", "18f", 0.0395, 0.2535, 0.6422], ["W", "3a", 0, 0, 0], ["O", "18f", 0.0301, 0.2209, 0.3981], ["O", "18f", 0.0338, 0.1836, 0.8852]], "relaxed_in": "r²SCAN", "starting_structure": "a calculated one from the Alexandria database"}, "values": {"net_doping_per_cm3": [1e+18, 1e+19, 1e+20, 1e+21], "seebeck_coefficient_microvolt_per_K": {"300 K": [-738, -540, -340, -135], "600 K": [-768, -570, -370, -166], "900 K": [-789, -590, -391, -188]}, "seebeck_coefficient_with_scattering_by_density_of_states_microvolt_per_K": {"300 K": [-720, -521, -322, -116], "600 K": [-760, -562, -363, -160], "900 K": [-786, -588, -389, -188]}, "seebeck_coefficient_by_axis_microvolt_per_K": {"a": {"300 K": [-744, -546, -347, -142], "600 K": [-774, -575, -376, -172], "900 K": [-792, -594, -395, -192]}, "c": {"300 K": [-734, -535, -336, -129], "600 K": [-764, -565, -366, -161], "900 K": [-786, -587, -388, -186]}}, "conductivity_over_relaxation_time_1e18_per_ohm_m_s": {"300 K": [0.0026, 0.026, 0.26, 2.2], "600 K": [0.0013, 0.013, 0.13, 1.1], "900 K": [0.00083, 0.0083, 0.082, 0.73]}, "conductivity_over_relaxation_time_by_axis_1e18_per_ohm_m_s": {"a": {"300 K": [0.0016, 0.016, 0.16, 1.4], "600 K": [0.00084, 0.0084, 0.083, 0.73], "900 K": [0.00055, 0.0055, 0.055, 0.49]}, "c": {"300 K": [0.0046, 0.046, 0.45, 3.7], "600 K": [0.0022, 0.022, 0.22, 1.9], "900 K": [0.0014, 0.014, 0.14, 1.2]}}, "fermi_level_above_the_conduction_band_bottom_eV": {"300 K": [-0.19, -0.13, -0.07, 0.0], "600 K": [-0.41, -0.29, -0.17, -0.05], "900 K": [-0.65, -0.47, -0.29, -0.1]}, "conductivity_mass_in_electron_masses": {"300 K": [11, 11, 11, 13], "600 K": [22, 22, 22, 26], "900 K": [34, 34, 34, 39]}, "seebeck_mass_in_electron_masses": {"300 K": [6.7, 6.6, 6.5, 5.3], "600 K": [4.2, 4.2, 4.1, 3.5], "900 K": [3.3, 3.3, 3.2, 2.9]}, "highest_power_factor_over_relaxation_time_1e10_W_per_m_K2_s": {"300 K": 4.7, "600 K": 3.2, "900 K": 2.6}, "doping_at_that_power_factor_per_cm3": {"300 K": 5e+20, "600 K": 7e+20, "900 K": 8e+20}, "seebeck_coefficient_at_that_power_factor_microvolt_per_K": {"300 K": -198, "600 K": -204, "900 K": -206}, "gap_of_these_bands_eV": 2.81}, "ground_state": {"method": "r²SCAN", "program": "dft", "energy_above_hull_meV_per_atom": 0, "magnetic_order": "none"}, "notes_on_the_results": {"notes": ["The electrons are so heavy that they may hop rather than move in bands, which the calculation assumes.", "The bands have a gap of 2.81 eV, against a gap of 3.05 eV without spin–orbit coupling.", "Within 0.3 eV of their bottom, the conduction bands have minima at the zone-boundary point k = (0.5, 0.5, 0) (one valley) and at Γ (one valley, 0.17 eV higher). Here k is in the reciprocal axes of the conventional cell. Valleys with a barrier of under 15 meV between them count as one."], "on_the_method": {"known_error": "In our only tests with gaps over 1 eV in r²SCAN, on three oxides and TiCoSb, whose gaps reach 2.2 eV, it fell short of all 14 measured coefficients, typically by a third."}}, "run_times": {"this_property": ["r²SCAN+SOC single point with band energies, 2 runs (19 atoms, 54 k-points): 27 s (bands at 32 k-points) and 46 s (bands at 70 k-points) on 16 vCPUs (AMD EPYC).", "BoltzTraP2, band interpolation and Boltzmann transport (19 atoms, 27 bands, 62 irreducible k-points): 8 s on 4 vCPUs (AMD EPYC).", "BoltzTraP2, band interpolation and search for valleys (19 atoms, 27 bands, 62 irreducible k-points): 2 s on 4 vCPUs (AMD EPYC).", "Together these used 20 vCPU-minutes."]}}